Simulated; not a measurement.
{"formula": "MnCoAl2", "space_group": "P4/mmm", "property": "surface energy and work function", "of": {"face": "(0 0 1)", "terminations": ["Mn, with Al at 1.73 Å beneath it as cut", "Al, with Co at 1.43 Å beneath it as cut"]}, "method": {"name": "r²SCAN on a slab", "program": "dft", "known_error": "In our r²SCAN tests on four faces of Fe and Ni, work functions were 0.25 to 1.0 eV too low, and Fe's mean surface energy matched measurement; other magnets' are untested."}, "notes": ["The slab was started in the crystal's magnetic order, and no other was tried at the face.", "The surface stress is rough: in our test on one face of a metal, it went from 0.8 to 1.9 N/m with the mesh and the thickness.", "The moments are sizes, for each element's outermost atoms, however deep those lie. Each is within a sphere whose radius is about 0.4 of its atom's shortest bond, so a change in that bond at the face changes the value by that alone.", "The cut breaks 51.0 Mn–Al (2.63 Å) bonds per nm², for the two new faces together.", "The slab's two sides differ, so its energy and stress are their means, and any pair of numbers is in the order of the terminations.", "The slab is bare and stoichiometric. A learned potential (PET-OMat) chose its cut and starting positions, from which r²SCAN relaxed it, with its middle held. A reconstruction may have been missed, and no other thickness was tried.", "The remaining notes are on the crystal's structure and ground state.", "r²SCAN puts the magnetic metals Cr, Fe and Co too low in energy beside many of their compounds, so one that has been made can seem unstable, most of all where that element is among its competing phases.", "r²SCAN can give a metal moments that are too large, or that the real one lacks, and can choose the wrong order."], "caution": "The crystal's structure or ground state is in some doubt; see the notes after the results.", "structure": {"cell": {"a": 2.801, "c": 6.32}, "sites": [["Mn", "1a", 0, 0, 0], ["Co", "1b", 0, 0, 0.5], ["Al", "2h", 0.5, 0.5, 0.2737]], "relaxed_in": "r²SCAN", "starting_structure": "a calculated one from the Materials Project", "slab": {"atoms": 12, "thickness_A": 19.0, "surface_cell": {"a": 2.8, "b": 2.8, "gamma": 90.0}}}, "values": {"mean_surface_energy_J_per_m2": 1.87, "work_function_eV": [3.6, 3.47], "mean_tensile_surface_stress_averaged_over_directions_N_per_m": -0.9, "outer_atoms_move_out_from_slab_middle_A": [{"Mn": 0.02}, {"Al": -0.03}], "moment_within_spheres_of_topmost_atoms_μB": [{"Mn": 3.77}, {"Mn": 3.01}], "their_moment_within_spheres_in_the_crystal_μB": [{"Mn": 2.9}, {"Mn": 2.9}]}, "ground_state": {"method": "r²SCAN", "program": "dft", "energy_above_hull_meV_per_atom": 20, "magnetic_order": "ferrimagnetic"}, "notes_on_the_results": {"notes": ["The remaining notes are on the crystal's structure and ground state.", "Learned potentials relaxed some other structures of this formula and put them higher, and DFT didn't calculate them, so one may still be lower."]}, "run_times": {"this_property": ["The learned potential PET-OMat, first guess at the structure, which DFT may not use (4 atoms): 8 s on 4 vCPUs (Intel Xeon).", "The learned potential PET-OMat, screening and relaxations of candidate slabs, 3 runs (at most 96 atoms): from 18 s (1 face) to 2.6 min (14 faces) on 16 vCPUs (AMD EPYC), summing to 3.4 min.", "r²SCAN relaxation in a fixed cell, 2 runs (spin-polarised, cell with vacuum): 38 s (12 atoms, 169 k-points, 5 steps) and 53 s (20 atoms, 65 k-points, 7 steps) on 16 vCPUs (Intel Xeon).", "r²SCAN single point, 4 runs (spin-polarised): from 23 s (4 atoms, 4,400 k-points) to 3.3 min (20 atoms, 140 k-points, cell with vacuum) on 4 vCPUs, summing to 6.5 min.", "r²SCAN relaxation in a fixed cell, 2 runs (spin-polarised, cell with vacuum): 36 s (16 atoms, 78 k-points, 4 steps) and 52 s (32 atoms, 39 k-points, 5 steps) on 16 vCPUs (AMD EPYC).", "r²SCAN single point, 3 runs (spin-polarised): from 24 s (8 atoms, 2,400 k-points) to 68 s (32 atoms, 100 k-points, cell with vacuum) on 16 vCPUs (AMD EPYC), summing to 2.2 min.", "r²SCAN single point (4 atoms, 4,320 k-points, spin-polarised): 31 s on 4 vCPUs (AMD EPYC).", "Together these used 2.8 vCPU-hours.", "These runs were for 4 cuts of its faces together."]}}